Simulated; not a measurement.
{"formula": "In2ZrSe3", "space_group": "P2_1/m", "property": "spin–orbit splittings at the band edges", "method": {"name": "r²SCAN with spin–orbit coupling", "program": "dft", "known_error": "In our tests on 11 semiconductors with no atom heavier than tellurium, r²SCAN's split-off energies were typically 5% under the measured ones (in Carrier and Wei, arXiv:cond-mat/0403409), while its gaps are usually too narrow, and its spin splittings have had only one test against measurement (Sakano et al., arXiv:1205.3005)."}, "notes": ["The bands, and so the gap, were made self-consistent with spin–orbit coupling, with no atom moved.", "The crystal has an inversion, which with time reversal keeps every level twofold, so no band's spins are split.", "Coordinates of k are in the reciprocal axes of the conventional cell."], "caution": "The crystal's structure or ground state is in some doubt; see the notes after the results.", "structure": {"cell": {"a": 9.167, "b": 3.855, "c": 9.342, "beta": 99.78}, "sites": [["In", "2e", -0.0014, 0.25, 0.1819], ["In", "2e", 0.7485, 0.25, 0.5551], ["Zr", "2e", 0.4033, 0.25, 0.8272], ["Se", "2e", 0.1455, 0.25, 0.6555], ["Se", "2e", 0.4944, 0.25, 0.3283], ["Se", "2e", 0.6834, 0.25, -0.0011]], "relaxed_in": "r²SCAN+rVV10", "starting_structure": "a calculated one, made by putting other elements into a structure from the Materials Project or the Crystallography Open Database and relaxing it with the learned potential PET-OMat"}, "values": {"r²SCAN_gap_without_the_coupling_eV": 0.23, "r²SCAN_gap_with_the_coupling_eV": 0.23, "valence_top_at": "near k = (0.29, 0, −0.54)", "conduction_bottom_at": "near k = (0.42, 0, 0.25)", "valence_spin_splitting_meV": 0, "valence_spin_splitting_coefficient_α_eV_Å": 0, "conduction_spin_splitting_meV": 0, "conduction_spin_splitting_coefficient_α_eV_Å": 0}, "ground_state": {"method": "r²SCAN+rVV10", "program": "dft", "energy_above_hull_meV_per_atom": 39, "magnetic_order": "none"}, "notes_on_the_results": {"notes": ["Without the coupling, neither edge is a threefold level that lies clear of the other bands, so no split-off energy is given.", "The remaining notes are on the crystal's structure and ground state.", "The crystal's relaxation moved far from the starting structure.", "In r²SCAN+rVV10, a gap as narrow as this crystal's is often half the real one, or less."]}, "run_times": {"this_property": ["r²SCAN single point, 2 runs (12 atoms): 10 s (30 k-points) and 34 s (120 k-points) on 4 vCPUs (Intel Xeon).", "r²SCAN single point with band energies (12 atoms, 72 k-points, bands at 136 k-points): 19 s on 16 vCPUs (AMD EPYC).", "r²SCAN single point with band energies, 2 runs (12 atoms, 72 k-points): 16 s (bands at 41 k-points) and 63 s (bands at 60 k-points) on 4 vCPUs.", "r²SCAN+SOC single point with band energies (12 atoms, 48 k-points, with a search for the band edges over many further k-points): 17 s on 16 vCPUs (AMD EPYC).", "Together these used 18 vCPU-minutes."]}}